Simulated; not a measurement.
{"formula": "Mg2SiO4", "space_group": "P-3m1", "property": "band gap under pressure", "method": {"name": "r²SCAN, from cells of slightly less and more volume with the shape and atoms relaxed, at 0 K", "program": "dft", "known_error": "In our tests of r²SCAN on nine mostly stiff crystals without moments, the gap's dE/d ln V was on average 1.0 eV from the measured one and its dE/dP 7 meV per GPa, though a soft crystal's error per GPa can be many times that."}, "notes": ["The remaining notes are on the crystal's structure and ground state.", "A real form can lie above another if it is made at high pressure or temperature. DFT can also misrank two forms, as r²SCAN puts rutile above anatase, and hcp Co above bcc.", "The gap in r²SCAN is typically 20 to 30% too narrow, by our tests."], "values": {"gap_slope_with_pressure_meV_per_GPa": 58.5, "gap_slope_with_log_volume_eV": -7.11, "least_direct_gap_slope_with_log_volume_eV": -7.11, "hydrostatic_bulk_modulus_GPa": 122}, "measured": ["Measured on Mg2SiO4 (forsterite, Pnma): bulk modulus 128.2 GPa.", "Measured on Mg2SiO4 (forsterite (α)): bulk modulus 129 GPa (298 K, adiabatic).", "Measured on Mg2SiO4 (olivine, Pnma): bulk modulus 130 GPa (Voigt-Reuss-Hill average)."], "structure": {"cell": {"a": 5.939, "c": 4.777}, "sites": [["Mg", "1a", 0, 0, 0], ["Mg", "3f", 0.5, 0, 0.5], ["Si", "2d", "1/3", "2/3", 0.073], ["O", "2d", "1/3", "2/3", 0.735], ["O", "6i", 0.1884, 0.8116, 0.2233]], "relaxed_in": "r²SCAN", "starting_structure": "a calculated one from the Materials Project"}, "ground_state": {"method": "r²SCAN", "program": "dft", "energy_above_hull_meV_per_atom": 66, "band_gap_eV": 5.62, "magnetic_order": "none"}, "notes_on_the_results": {"notes": ["With 2% less and more volume (steps of 0.02 in ln V), and the shape and atoms relaxed, the pressure changes by +2.54 and −2.32 GPa, which is a bulk modulus of 122 GPa. Each 1% of volume changes a by 0.41% and c by 0.18%.", "The r²SCAN gap changes by +143 meV when squeezed and by −142 meV when stretched, so dE/d ln V is −7.11 eV and dE/dP is 58.5 meV per GPa.", "The gap stays direct, so the least direct gap has nearly the same slope.", "The remaining notes are on the crystal's structure and ground state.", "The crystal lies 66 meV per atom above another structure of this formula, a measured one (COD 9014297) in space group Pnma."]}, "run_times": {"this_property": ["r²SCAN relaxation in a fixed cell, 5 runs (14 atoms, 384 k-points): from 6 s (1 step) to 24 s (5 steps) on 16 vCPUs, summing to 69 s.", "r²SCAN single point with band energies, 3 runs (14 atoms, 80 k-points, bands at 50 k-points): 6 to 11 s each on 4 vCPUs (AMD EPYC), summing to 27 s.", "Together these used 20 vCPU-minutes."]}}